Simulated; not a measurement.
{"formula": "AgAu7In2Sn2", "space_group": "I4/mmm", "property": "Mössbauer parameters", "of": {"nucleus": "197Au"}, "method": {"name": "r²SCAN", "program": "dft", "known_error": "Those of linear gold(I) were 11 to 38% too small, and those of square-planar gold(III) up to 1.9 mm/s off, most of all where the measured one is near zero."}, "notes": ["Spin–orbit coupling is left out, which can move the gradients at and beside Au, In and Sn. In our tests it moved some heavy elements' by next to nothing, and Bi's in Bi₂Se₃ by over half.", "The line was fitted to shifts from −1.47 to +2.45 mm/s, so one outside that range may be further off."], "caution": "Some of these results are doubtful; see the notes after them.", "values": {"sites": {"Au1": {"isomer_shift_mm_per_s": null, "quadrupole_splitting_mm_per_s": -0.07}, "Au2": {"isomer_shift_mm_per_s": null, "quadrupole_splitting_mm_per_s": -1.85, "Vzz_1e21_V_per_m2": -17.5, "asymmetry": 0.0, "Vzz_axis": "along c (along its bonds to In and Sn)"}, "Au3": {"isomer_shift_mm_per_s": null, "quadrupole_splitting_mm_per_s": 0.83, "Vzz_1e21_V_per_m2": 7.81, "asymmetry": 0.11, "Vzz_axis": "along c"}}}, "structure": {"cell": {"a": 3.97, "c": 34.185}, "sites": [["Ag", "2a", 0, 0, 0], ["Au", "2b", 0, 0, 0.5], ["Au", "4e", 0, 0, 0.2976], ["Au", "8g", 0, 0.5, 0.0651], ["In", "4e", 0, 0, 0.376], ["Sn", "4e", 0, 0, 0.2152]], "relaxed_in": "r²SCAN", "starting_structure": "a calculated one from the Alexandria database"}, "ground_state": {"method": "r²SCAN", "program": "dft", "energy_above_hull_meV_per_atom": 75, "magnetic_order": "none"}, "notes_on_the_results": {"notes": ["The parameters are for atoms at rest. Velocities are for the γ ray of 77.3 keV. The splitting has the sign of eQVzz, for the ground level's tabulated quadrupole moment Q of +547 mb (Stone, IAEA, INDC(NDS)-0833, 2021). A site's number counts its element's sites in the structure's order.", "At Au1 the isomer shift comes out as +0.25 mm/s.", "At Au1, a coarser mesh of k-points changes the quadrupole splitting by 0.07 mm/s.", "So its gradient, in 10²¹ V/m², isn't given as a value: Vzz = −0.71 along c and η = 0.02.", "At Au2 the isomer shift comes out as +4.57 mm/s.", "At Au3 the isomer shift comes out as +1.40 mm/s.", "By Löwdin's projections in the DFT code, Au1's d orbitals hold 9.80 electrons, and dxy + dx²−y² − (dxz + dyz)/2 − dz² is +0.01, with z along the axis of Vzz; Au2's d orbitals hold 9.59 electrons, and dxy + dx²−y² − (dxz + dyz)/2 − dz² is +0.01, with z along the axis of Vzz; Au3's d orbitals hold 9.71 electrons, and dxy + dx²−y² − (dxz + dyz)/2 − dz² is 0.00, with z along the axis of Vzz. These counts move charge from anions to cations, so they compare only between sites with like neighbours, and to about 0.03 electron. A positive imbalance makes Vzz more positive, but uneven p orbitals, which aren't counted, often outweigh it.", "The isomer shift is against a source in Pt, from the density at the nucleus by a straight line that is fitted to the measured shifts of 12 sites. It misses those by nearly a fifth of their range, so the shift isn't given as a value.", "The remaining notes are on the crystal's structure and ground state.", "The crystal's relaxation began in space group C2/m with 12 atoms in the primitive cell, and ended within 0.03 Å of the higher symmetry of space group I4/mmm."]}, "run_times": {"this_property": ["r²SCAN single point with electric field gradients (12 atoms, 768 k-points): 34 s on 16 vCPUs (Intel Xeon).", "r²SCAN single point with electric field gradients on a coarser k-mesh as a check (12 atoms, 392 k-points): 55 s on 4 vCPUs (Intel Xeon).", "r²SCAN single point (12 atoms, 392 k-points): 36 s on 16 vCPUs (Intel Xeon).", "Together these used 22 vCPU-minutes."]}}